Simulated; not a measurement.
{"formula": "SrNiZn", "space_group": "P-6m2", "property": "plasma frequency and Fermi velocity", "method": {"name": "r²SCAN", "program": "The DFT code and BoltzTraP2 26.3.1", "known_error": "In our tests on 28 metals, its plasma frequencies missed the measured ones by 13% in the median and were mostly too high, most of all in the magnets Fe and FeSn, at 1.7 and 2.6 times the measured."}, "notes": ["BoltzTraP2 interpolated the bands from 572 irreducible k-points. The sums over the Fermi surface are at 300 K, without spin–orbit coupling. The plasma frequency is Drude's, unscreened. All electrons are taken to have one mean free path λ, which isn't calculated. Correlations that make electrons heavier are left out."], "structure": {"cell": {"a": 4.177, "c": 4.416}, "sites": [["Sr", "1a", 0, 0, 0], ["Ni", "1d", "1/3", "2/3", 0.5], ["Zn", "1f", "2/3", "1/3", 0.5]], "relaxed_in": "r²SCAN", "starting_structure": "a calculated one from the Alexandria database"}, "values": {"plasma_frequency_eV": 4.77, "rms_fermi_velocity_1e5_m_per_s": 6.43, "resistivity_times_mean_free_path_1e-16_ohm_m2": 14.5, "lowest_plasma_frequency_eV": 3.69, "highest_plasma_frequency_eV": 5.23, "resistivity_times_mean_free_path_along_best_axis_1e-16_ohm_m2": 12.4, "resistivity_times_mean_free_path_along_worst_axis_1e-16_ohm_m2": 21.8}, "ground_state": {"method": "r²SCAN", "program": "dft", "energy_above_hull_meV_per_atom": 76, "magnetic_order": "none"}, "notes_on_the_results": {"notes": ["The plasma frequency is 5.23 eV in the ab plane and 3.69 along c, with a root mean square of 4.77. On their own k-mesh, these sums have 0.47 states per eV and atom at the Fermi level.", "The resistivity times λ is 12.4 × 10⁻¹⁶ Ω m² in the ab plane and 21.8 along c, with a harmonic mean of 14.5."]}, "run_times": {"this_property": ["r²SCAN single point with band energies, 5 runs (3 atoms, 900 k-points): from 10 s (bands at 96 k-points) to 25 s (bands at 572 k-points) on 4 vCPUs (Intel Xeon), summing to 75 s.", "BoltzTraP2, band interpolation and Boltzmann transport, 3 runs (3 atoms, 3 bands): from 6 s (96 irreducible k-points) to 9 s (572 irreducible k-points) on 4 vCPUs (AMD EPYC), summing to 21 s.", "Together these used 6.4 vCPU-minutes."]}}